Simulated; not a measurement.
{"formula": "SrZnAsF", "space_group": "P4/nmm", "property": "lattice thermal conductivity", "of": {"temperature_K": 300}, "method": {"name": "the phonons' Boltzmann equation with three-phonon, four-phonon and isotope scattering, and wave-like tunnelling between branches, on forces from r²SCAN", "program": "The DFT code, phono3py 4.13 and FourPhonon 1.3, with our own scripts for the force constants", "known_error": "In our test of r²SCAN near 300 K on 44 crystals that are bonded in three dimensions, it lay typically 13% above single crystals' measured values and 50% above polycrystals', and one in ten was off by a factor of 2."}, "notes": ["The crystal is taken as perfectly ordered, and any mixing of its elements on one kind of site, as in a solid solution, would usually lower the conductivity, and greatly if their masses differ widely.", "The conductivity is a mean over directions, for the perfect lattice as it is at 0 K, whether or not that survives to this temperature.", "The force constants were fitted to the forces in 90 randomly displaced supercells, with Born charges found by perturbation theory with r²SCAN.", "The strongest bonds set the cubic forces' share, which says little of a loosely held atom.", "The carriers' medians are weighted by the heat that each mode carries, and that of the free path needn't be the product of the other two. These medians follow whichever modes still carry the heat, so more scattering can raise them.", "Branches are counted from the lowest at each wavevector.", "The phonons' mesh has 1,183 wavevectors, and a listed mode's share of the heat is that of all its equivalent wavevectors together. The modes nearest Γ also stand for the longer waves that the mesh misses, so their shares, and those of the lowest frequencies, depend on the mesh.", "Tunnelling between branches is in the conductivity, and is left out of the shares of the heat and of the medians.", "The grains' walls are taken to scatter every phonon. The values by axis within one grain have the bulk crystal's tunnelling.", "Wavevectors q are in the reciprocal axes of the conventional cell."], "structure": {"origin_choice": 2, "cell": {"a": 4.099, "c": 9.124}, "sites": [["Sr", "2c", 0.25, 0.25, 0.3468], ["Zn", "2a", 0.75, 0.25, 0], ["As", "2c", 0.25, 0.25, 0.8318], ["F", "2b", 0.75, 0.25, 0.5]], "relaxed_in": "r²SCAN", "starting_structure": "a calculated one from the Materials Project"}, "values": {"conductivity_W_per_m_K": 4.3, "conductivity_by_axis_W_per_m_K": {"a": 4.9, "b": 4.9, "c": 3.0}, "isotopically_pure_conductivity_W_per_m_K": 4.3, "conductivity_in_100_nm_grains_W_per_m_K": 3.0, "conductivity_by_axis_within_one_100_nm_grain_W_per_m_K": {"a": 3.7, "b": 3.7, "c": 1.8}, "frequency_below_which_heat_is_carried_in_100_nm_grains_cm-1": {"50%": 68, "90%": 228}, "percent_of_heat_by_the_lowest_three_branches_in_100_nm_grains": 57, "lattice_thermal_diffusivity_mm2_per_s": 2.1, "isochoric_heat_capacity_MJ_per_m3_K": 2.04, "heat_carriers": {"median_free_path_nm": 23, "median_speed_km_per_s": 2.3, "median_lifetime_ps": 8.7, "percent_of_heat_capacity_that_carries_half_the_heat": 1.6}, "frequency_below_which_heat_is_carried_cm-1": {"50%": 53, "90%": 156}, "percent_of_heat_by_frequency_cm-1": {"0 to 50": 48, "50 to 100": 35, "100 to 150": 7, "150 to 200": 2, "200 to 250": 3, "250 to 300": 3, "over 300": 2}, "percent_of_heat_by_branch": {"1": 20, "2": 20, "3": 27, "4": 5, "5": 5, "6": 4, "7 to 24": 18}, "modes_that_carry_the_most_heat": [{"branch": 3, "at": "q = (1/13, 0, 0)", "equivalent_wavevectors": 4, "frequency_cm-1": 31, "speed_km_per_s": 4.9, "lifetime_ps": 49, "percent_of_heat": 5.1}, {"branch": 3, "at": "q = (0, 0, 1/7)", "equivalent_wavevectors": 2, "frequency_cm-1": 19, "speed_km_per_s": 3.7, "lifetime_ps": 200, "percent_of_heat": 4.6}, {"branch": 2, "at": "q = (1/13, 0, 1/7)", "equivalent_wavevectors": 8, "frequency_cm-1": 19, "speed_km_per_s": 2.3, "lifetime_ps": 89, "percent_of_heat": 3.3}, {"branch": 3, "at": "q = (1/13, 0, 1/7)", "equivalent_wavevectors": 8, "frequency_cm-1": 37, "speed_km_per_s": 4.5, "lifetime_ps": 20, "percent_of_heat": 2.9}, {"branch": 3, "at": "q = (1/13, 1/13, 0)", "equivalent_wavevectors": 4, "frequency_cm-1": 38, "speed_km_per_s": 4.2, "lifetime_ps": 31, "percent_of_heat": 2.0}, {"branch": 3, "at": "q = (1/13, 1/13, 1/7)", "equivalent_wavevectors": 8, "frequency_cm-1": 44, "speed_km_per_s": 4.0, "lifetime_ps": 17, "percent_of_heat": 1.7}, {"branch": 1, "at": "q = (1/13, 0, 0)", "equivalent_wavevectors": 4, "frequency_cm-1": 13, "speed_km_per_s": 2.1, "lifetime_ps": 81, "percent_of_heat": 1.6}, {"branch": 2, "at": "q = (1/13, 1/13, 0)", "equivalent_wavevectors": 4, "frequency_cm-1": 27, "speed_km_per_s": 2.9, "lifetime_ps": 44, "percent_of_heat": 1.4}], "heat_capacity_weighted_anharmonic_linewidth_percent_of_frequency": 2.2, "cubic_forces_at_classical_thermal_displacements_percent_of_harmonic": 22, "four_phonon_percent_of_heat_carrying_phonons_scattering": 7, "tunnelling_percent_of_conductivity": 4}, "ground_state": {"method": "r²SCAN", "program": "dft", "energy_above_hull_meV_per_atom": 0, "magnetic_order": "none"}, "notes_on_the_results": {"notes": ["The conductivity would be 8% higher without four-phonon scattering, and 2% lower in the relaxation-time approximation.", "Our own correction for the longest sound waves, which phono3py's mesh samples poorly, gives 10% of the conductivity.", "Tunnelling isn't calculated again for the mean values without four-phonon scattering, with one isotope of each element and in grains, but is held at 0.16 W/(m K).", "By the fitted force constants, the lowest optical mode at Γ is 73 cm⁻¹, moving the atoms mostly perpendicular to c, with 45% of its kinetic energy on Sr, 36% on Zn and 10% on As; and the lowest mode of the waves that double the cell, at Z, is 43 cm⁻¹, moving the atoms mostly perpendicular to c, with 56% of its kinetic energy on Zn and 40% on As.", "A separate calculation of its harmonic spectrum, by frozen waves, found no imaginary mode at its own wavevectors.", "The remaining notes are on the crystal's structure and ground state.", "At its size, the gap in r²SCAN is typically 20 to 40% too narrow, by our tests, and can be under half the real one."]}, "run_times": {"this_property": ["Drawing of randomly displaced supercells: 2 s on 4 vCPUs (AMD EPYC).", "r²SCAN single point, 82 runs: from 15 s (24 atoms, 12 k-points) to 47 s (40 atoms, 2×2×2 k-mesh) on 4 vCPUs (AMD EPYC), summing to 37 min.", "r²SCAN single point, 12 runs: from 13 s (24 atoms, 36 k-points) to 27 s (40 atoms, 16 k-points) on 16 vCPUs (AMD EPYC), summing to 3.6 min.", "r²SCAN DFPT permittivity and Born charges with their ground state (8 atoms, 144 k-points, 1,152-point k-mesh for the density and further k-points of its own for the field's response): 59 s on 16 vCPUs (AMD EPYC).", "phono3py and FourPhonon, phonon Boltzmann transport with three-phonon scattering and randomly sampled four-phonon processes, after a fit of force constants to given forces (8 atoms, 1,183 three-phonon q-points): 2.5 min on 16 vCPUs (AMD EPYC).", "Together these used 4.3 vCPU-hours."]}}